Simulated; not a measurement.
{"formula": "AgSbO3", "space_group": "C2/m", "property": "refractive index and optical absorption", "method": {"name": "r²SCAN by independent particles, moved to HSE06's gap, without excitons, local fields, phonons or spin–orbit coupling", "program": "dft", "known_error": "In our tests on 54 crystals with direct gaps over 1.2 eV, it missed the refractive index measured below the gap by 3% on average, while Abbe numbers were about a quarter too high, and absorption near the edge was often only half the measured."}, "notes": ["The onsets share the error of HSE06's gap. In our tests on 80 compounds of Cu or Ag, HSE06 missed the measured gap by 0.35 eV on average, and was usually too narrow.", "The remaining notes are on the crystal's structure and ground state.", "r²SCAN puts Cu's and Ag's filled d levels too high, so such a compound's gap is typically 0.8 to 1.5 eV too narrow, and can close."], "caution": "Some of these results are doubtful; see the notes after them.", "structure": {"cell": {"a": 5.392, "b": 9.199, "c": 6.249, "beta": 114.16}, "sites": [["Ag", "4i", 0.2124, 0, 0.4089], ["Sb", "4g", 0, 0.3303, 0], ["O", "4i", 0.2931, 0, 0.8045], ["O", "8j", 0.2157, 0.3104, 0.8068]], "relaxed_in": "r²SCAN", "starting_structure": "a calculated one from the Open Quantum Materials Database"}, "values": {"refractive_index_at_long_wavelengths": 1.99, "electronic_permittivity": 3.96, "refractive_index_at_589_nm": 2.06, "refractive_index_at_589_nm_by_polarisation": {"at 44° from a": 2.05, "along b": 2.06, "at 20° from c": 2.08}, "birefringence_at_long_wavelengths": 0.04, "birefringence_at_589_nm": 0.024, "abbe_number": null, "onset_of_direct_absorption_at_1_per_μm_eV": 2.49, "onset_above_band_gap_eV": 0.75, "onset_of_direct_absorption_at_10_per_μm_eV": 4.36, "direct_absorption_at_589_nm_per_μm": 0.65, "efficiency_of_an_ideal_solar_cell_0.5_μm_thick_by_direct_absorption_percent": 16.7}, "ground_state": {"method": "r²SCAN", "program": "dft", "energy_above_hull_meV_per_atom": 10, "magnetic_order": "none"}, "notes_on_the_results": {"notes": ["Every transition is moved up by 1.09 eV, which makes the least direct gap 1.75 eV, as in HSE06. That is also its band gap, to within 0.02 eV.", "The transition across r²SCAN's least direct gap, at Γ, is weak: its Kane energy 2|p|²/m is 0.18 eV, as a mean over polarisations. The first transition at that point whose mean Kane energy is 1 eV or more lies 2.29 eV higher.", "Direct absorption that is under 1 per μm, but can still matter in a thick piece, begins at the least direct gap of 1.75 eV.", "Some polarisation reaches 1 per μm at 1.77 eV, and at 2.55 eV all of them do, a spread of 0.78 eV. The first polarisation lies at 43° from a and the last at 11° from a, 54° apart. In between, the strongest absorption falls back to 1.4 per μm, at 2.49 eV.", "Up to 9 eV, the mean ε₂, smoothed by 0.1 eV, has a peak of 2.6 at 7.5 eV.", "Light of 589 nm lies above the direct gap, so the index there is the real part of a complex one, which we haven't tested and which can change fast with the wavelength. The mean index rises by 0.1002 from 656 to 486 nm, for an Abbe number of 10.6, which doesn't count, since the crystal absorbs at or near those wavelengths.", "Sunlight (AM1.5G) offers 21.4 mA/cm² above the band gap of 1.74 eV, of which a film 500 nm thick on a mirror, with no reflection at its front, absorbs 12.7. With only the radiative loss of a perfect absorber with that gap, a film's efficiency would be 16.7%. That is as uncertain as the absorption near the edge.", "The shift exceeds the gap that it corrects, so the strength of the absorption near the edge is uncertain. If p, d or f levels of Sb form a band edge, spin–orbit coupling mixes them, which can brighten a weak or forbidden transition, though not one that parity forbids, and can shrink the spread between polarisations.", "The remaining notes are on the crystal's structure and ground state.", "The crystal lies 10 meV per atom above another structure of this formula, a measured one (COD 4336321) in space group Fd-3m."]}, "run_times": {"this_property": ["HSE06 single point with band energies (10 atoms, 5×5×5 k-mesh, bands at 5 k-points): 26 s on 16 vCPUs (AMD EPYC).", "r²SCAN single point with independent-particle optics (10 atoms, 216 k-points, 108-point k-mesh for the optics, 83 bands, k·p interpolation between the k-points): 49 s on 4 vCPUs (AMD EPYC).", "r²SCAN single point with independent-particle optics (10 atoms, 216 k-points, 1 k-point for the optics, 14 empty bands): 20 s on 4 vCPUs (AMD EPYC).", "Together these used 12 vCPU-minutes."]}}